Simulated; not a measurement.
{"material": "amorphous SiO₂/largely crystalline HfO₂ with an oxide layer of 50% Ac and 50% Ge", "family": "dipole layers between amorphous silica and largely crystalline hafnia", "design": {"dopant": "Ge", "codopant": "Ac", "share": 50}, "added_cations_1e14_per_cm2": {"Ac": 3.63, "Ge": 3.63}, "method": "Learned potentials made this structure. NEP89 quenched the two films, and PET-MAD relaxed them, and then, with every mass set to 25 u, melted the middle of the stack at 5000 K, held it at 3200 K for 4.5 ps, cooled it to 1400 K in 9 ps and then to 100 K, and relaxed it. r²SCAN at 500 eV (PAW, Γ point, dipole correction) then relaxed it for up to 12 steps, towards 0.12 eV/Å. Atoms tagged 0 stayed where the potentials put them, and those tagged 2 moved as one body. The undoped stacks' and crystalline oxides' values were calculated beforehand in the DFT code, with the same PAW files. A threshold shift is the vacuum step of a blank, which is the same stack with a layer of HfO₂, less this stack's.", "check_against_measurements": "This method missed its check: for six elements, differences between mean shifts were 0.32 V off, where 0.25 was allowed and predicting no change gives 0.44. That supports a large change's direction, and not its size. The other quantities are unchecked. No measured shift was compared for Ac. No measured shift was compared for Ge.", "limits": "There is no silicon channel, gate metal or fixed charge, and the layer was put at the interface by hand. The potentials have no explicit long-range electrostatics. PET-MAD's energies favour large dipoles more than r²SCAN's do, so it probably exaggerates differences between layers. The slab's free faces can set its gap. The melt's height is fixed by an assumed volume for each oxide, which the added thickness mostly repeats.", "note": "This is one small glass. Its step scatters from glass to glass by 0.6 to 1.2 V, depending on the layer, so only the mean of many is a prediction. A state's shares are as the DFT code divides it among the atoms, and another division would give other shares.", "zero_of_the_shifts": "The blank only adds HfO₂ to HfO₂, which should shift nothing, yet its vacuum step lies 0.26 ± 0.05 V from that of the stack with no layer, for an unknown cause. So the zero of these shifts is unsure by about that much, and those from the blank were mostly more negative than the measured ones.", "threshold_shift_of_all_cells_V": {"mean": -0.442, "standard_error": 0.082, "cells": 124, "mean_from_the_stack_with_no_layer": -0.177}, "r2SCAN": {"vacuum_step_hafnia_less_silica_eV": -1.011, "slab_gap_eV": 3.848, "highest_filled_state_shares": {"O": 0.93, "Si": 0.0, "Hf": 0.01, "Ac": 0.04, "Ge": 0.01}, "lowest_empty_state_shares": {"O": 0.39, "Si": 0.0, "Hf": 0.61, "Ac": 0.0, "Ge": 0.0}, "threshold_shift_V": 0.045, "largest_force_left_eV_per_angstrom": 0.118, "dopants": {"Ac": {"effective_coordination_number": 5.87, "oxygen_bond_angstrom": 2.559, "share_of_its_oxygens_on_Si": 0.33, "share_of_its_oxygens_on_Hf": 0.52}, "Ge": {"effective_coordination_number": 4.2, "oxygen_bond_angstrom": 1.775, "share_of_its_oxygens_on_Si": 0.29, "share_of_its_oxygens_on_Hf": 0.36}}, "Si_O_Si_bridges": 43, "oxygens_on_one_Si": 10, "O_O_bonds": 0}, "HSE06_on_that_structure": {"vacuum_step_hafnia_less_silica_eV": -1.133, "slab_gap_eV": 4.905}, "structure_from_the_learned_potentials": {"cell_angstrom": [10.5, 10.5, 29.0], "elements": "O Si Si Si O O O Si O O O O O O O Si O O Si Si O O Si O O Si O O Si O Si O Si O Si O O O Si O O O O O Si Si O O O Si O O O O Si O O Si O O O O O Si O Si O Si Si Si O O O O Hf O O O Hf Hf O Hf O Hf Hf O O Hf O O O O Hf O O O O Hf Hf O O O Hf O O Hf O O O O Hf O Hf Hf O O Hf Hf Hf O O O O O O O O O Hf O O Hf Hf Hf Hf O O O O Hf O O O O Ac O Ac O Ac O O O Ge O Ac Ge O Ge O O O O O O Ge O", "tags": "0001010110010101001110110111000101111000000100001001010101111010110001011212121111122222121211121222222211212221121212112122121111212212112221111111111111111111111111", "positions_angstrom": [[7.743, 0.365, 5.375], [9.655, 6.299, 7.993], [7.18, 1.645, 6.25], [9.47, 6.074, 10.971], [1.966, 5.513, 5.577], [2.442, 3.383, 9.472], [10.245, 7.582, 7.208], [2.389, 9.608, 10.119], [3.738, 4.498, 13.806], [6.762, 8.245, 5.18], [7.498, 1.3, 7.828], [2.626, 0.778, 10.326], [8.402, 5.485, 7.343], [10.41, 0.023, 15.497], [0.429, 5.288, 7.915], [8.367, 2.292, 12.965], [3.124, 0.401, 6.601], [3.268, 7.054, 7.339], [10.476, 8.696, 11.886], [2.662, 5.294, 12.873], [8.16, 5.731, 11.841], [9.973, 4.476, 5.623], [4.706, 6.092, 11.091], [6.956, 5.648, 14.055], [5.882, 6.712, 7.168], [6.963, 4.925, 12.576], [8.994, 9.216, 11.526], [7.148, 10.188, 9.968], [1.796, 0.036, 7.471], [5.55, 1.588, 6.05], [4.544, 6.226, 7.926], [0.95, 9.215, 10.731], [3.195, 3.532, 8.018], [9.22, 6.698, 9.502], [0.291, 3.622, 11.827], [9.704, 3.207, 12.941], [10.236, 4.678, 10.749], [1.057, 1.199, 8.366], [6.973, 10.341, 8.377], [4.412, 6.795, 5.041], [4.245, 4.676, 7.543], [9.366, 8.758, 5.189], [4.045, 2.17, 8.126], [3.22, 5.51, 11.377], [7.913, 9.271, 5.769], [8.308, 4.665, 5.946], [7.144, 5.593, 5.142], [2.264, 9.379, 8.516], [1.315, 4.435, 12.8], [2.872, 6.86, 5.761], [5.365, 10.351, 8.019], [4.774, 6.448, 9.52], [7.734, 9.245, 7.418], [3.603, 9.057, 10.954], [6.051, 6.814, 5.556], [0.686, 2.32, 10.962], [7.751, 3.126, 5.92], [7.815, 10.293, 11.467], [8.347, 1.565, 14.395], [0.48, 9.181, 13.327], [10.375, 7.066, 11.878], [1.903, 3.441, 7.006], [5.758, 4.93, 11.494], [0.908, 4.65, 6.483], [7.138, 3.33, 12.803], [10.335, 9.052, 14.823], [0.64, 10.018, 6.5], [0.274, 8.526, 6.009], [4.538, 0.976, 7.168], [1.66, 1.958, 9.721], [1.712, 7.989, 5.371], [8.376, 1.307, 11.68], [8.125, 5.554, 19.191], [2.145, 5.816, 22.138], [9.974, 2.089, 19.791], [10.118, 2.321, 21.931], [3.802, 9.634, 18.012], [2.146, 9.317, 22.141], [4.277, 2.565, 19.866], [4.517, 5.896, 19.95], [2.561, 5.225, 16.612], [10.036, 5.946, 19.655], [3.552, 7.568, 19.527], [3.611, 9.315, 23.538], [6.276, 0.572, 22.436], [7.391, 2.323, 22.139], [4.863, 5.821, 21.954], [6.276, 7.57, 22.437], [1.029, 9.353, 18.286], [4.906, 0.569, 23.911], [2.713, 1.186, 13.532], [7.722, 4.072, 23.955], [10.275, 9.27, 19.787], [5.917, 4.098, 20.28], [0.342, 3.986, 19.789], [7.388, 9.322, 22.141], [8.821, 8.496, 14.737], [3.611, 2.315, 23.538], [8.868, 2.32, 23.519], [10.16, 7.571, 23.886], [7.72, 0.573, 23.954], [10.117, 5.82, 21.931], [3.61, 5.815, 23.536], [4.863, 9.321, 21.955], [0.855, 0.602, 20.263], [2.263, 0.498, 18.346], [2.463, 7.565, 23.955], [8.855, 0.292, 19.664], [2.463, 4.066, 23.954], [4.907, 7.567, 23.912], [1.031, 0.566, 22.419], [7.126, 7.215, 16.446], [9.579, 1.652, 16.069], [1.031, 4.065, 22.416], [3.552, 0.612, 19.992], [2.463, 0.565, 23.959], [6.845, 4.102, 18.37], [8.868, 5.819, 23.519], [1.304, 3.795, 17.569], [2.57, 6.775, 13.58], [10.162, 4.067, 23.887], [0.697, 7.494, 20.333], [10.159, 0.57, 23.887], [4.907, 4.069, 23.912], [5.661, 5.884, 18.262], [4.864, 2.322, 21.955], [6.064, 0.49, 20.359], [2.696, 2.506, 18.455], [4.743, 9.373, 19.751], [6.075, 7.595, 20.291], [2.146, 2.314, 22.14], [7.137, 7.411, 18.53], [1.031, 7.566, 22.416], [8.867, 9.32, 23.519], [7.15, 0.835, 18.711], [7.39, 5.821, 22.139], [0.357, 5.722, 17.832], [8.232, 2.704, 18.945], [7.721, 7.57, 23.953], [6.276, 4.071, 22.437], [10.116, 9.32, 21.931], [5.075, 7.2, 12.24], [7.974, 0.797, 16.857], [10.422, 3.592, 16.083], [2.536, 7.776, 17.139], [0.271, 1.834, 17.91], [4.413, 0.4, 12.216], [2.414, 0.303, 16.332], [6.727, 9.829, 15.146], [4.738, 6.759, 15.293], [0.625, 7.882, 15.655], [5.285, 4.299, 16.138], [6.275, 5.758, 15.733], [2.762, 2.845, 15.839], [9.542, 5.973, 15.59], [3.285, 1.225, 15.157], [5.685, 2.337, 18.373], [4.198, 7.503, 13.743], [6.438, 9.364, 18.33], [4.361, 9.162, 14.091], [5.032, 1.054, 15.025], [3.325, 4.362, 19.948], [9.042, 7.882, 18.952], [7.653, 4.731, 16.558], [3.65, 4.322, 15.554], [6.718, 10.078, 12.621]]}, "structure_after_r2SCAN": {"cell_angstrom": [10.5, 10.5, 29.0], "elements": "O Si Si Si O O O Si O O O O O O O Si O O Si Si O O Si O O Si O O Si O Si O Si O Si O O O Si O O O O O Si Si O O O Si O O O O Si O O Si O O O O O Si O Si O Si Si Si O O O O Hf O O O Hf Hf O Hf O Hf Hf O O Hf O O O O Hf O O O O Hf Hf O O O Hf O O Hf O O O O Hf O Hf Hf O O Hf Hf Hf O O O O O O O O O Hf O O Hf Hf Hf Hf O O O O Hf O O O O Ac O Ac O Ac O O O Ge O Ac Ge O Ge O O O O O O Ge O", "tags": "0001010110010101001110110111000101111000000100001001010101111010110001011212121111122222121211121222222211212221121212112122121111212212112221111111111111111111111111", "positions_angstrom": [[7.743, 0.365, 5.375], [9.655, 6.299, 7.993], [7.18, 1.645, 6.25], [9.476, 6.006, 10.934], [1.966, 5.513, 5.577], [2.442, 3.356, 9.47], [10.245, 7.582, 7.208], [2.311, 9.567, 10.125], [3.724, 4.343, 13.699], [6.762, 8.245, 5.18], [7.498, 1.3, 7.828], [2.626, 0.731, 10.309], [8.402, 5.485, 7.343], [10.276, -0.093, 15.421], [0.429, 5.288, 7.915], [8.353, 2.193, 12.877], [3.124, 0.401, 6.601], [3.268, 7.054, 7.339], [10.41, 8.628, 11.806], [2.653, 5.169, 12.79], [8.174, 5.642, 11.803], [9.973, 4.476, 5.623], [4.698, 6.031, 11.046], [6.905, 5.452, 13.958], [5.882, 6.712, 7.168], [6.952, 4.8, 12.46], [8.883, 9.016, 11.466], [7.111, 10.156, 9.955], [1.796, 0.036, 7.471], [5.55, 1.588, 6.05], [4.544, 6.226, 7.926], [0.813, 9.234, 10.629], [3.195, 3.532, 8.018], [9.206, 6.678, 9.49], [0.255, 3.55, 11.766], [9.652, 3.162, 12.867], [10.231, 4.61, 10.674], [1.057, 1.199, 8.366], [6.973, 10.341, 8.377], [4.412, 6.795, 5.041], [4.245, 4.676, 7.543], [9.366, 8.758, 5.189], [4.045, 2.17, 8.126], [3.226, 5.406, 11.302], [7.913, 9.271, 5.769], [8.308, 4.665, 5.946], [7.144, 5.593, 5.142], [2.264, 9.379, 8.516], [1.305, 4.324, 12.722], [2.872, 6.86, 5.761], [5.365, 10.351, 8.019], [4.77, 6.465, 9.501], [7.734, 9.245, 7.418], [3.453, 8.92, 10.983], [6.051, 6.814, 5.556], [0.658, 2.247, 10.922], [7.751, 3.126, 5.92], [7.783, 10.175, 11.451], [8.272, 1.527, 14.325], [0.401, 9.161, 13.23], [10.416, 6.99, 11.813], [1.903, 3.441, 7.006], [5.766, 4.861, 11.363], [0.908, 4.65, 6.483], [7.11, 3.191, 12.596], [10.24, 8.956, 14.712], [0.64, 10.018, 6.5], [0.274, 8.526, 6.009], [4.538, 0.976, 7.168], [1.673, 1.921, 9.718], [1.712, 7.989, 5.371], [8.467, 1.139, 11.657], [8.017, 5.405, 19.066], [1.991, 5.659, 21.985], [9.872, 1.944, 19.648], [9.964, 2.164, 21.778], [3.718, 9.508, 17.868], [1.992, 9.16, 21.988], [4.165, 2.401, 19.705], [4.41, 5.744, 19.784], [2.53, 5.078, 16.514], [9.933, 5.791, 19.496], [3.457, 7.425, 19.385], [3.457, 9.158, 23.385], [6.122, 0.415, 22.283], [7.237, 2.167, 21.986], [4.709, 5.665, 21.801], [6.122, 7.413, 22.284], [0.924, 9.207, 18.142], [4.752, 0.412, 23.758], [2.524, 1.086, 13.427], [7.568, 3.915, 23.802], [10.166, 9.108, 19.621], [5.792, 3.948, 20.134], [0.235, 3.841, 19.711], [7.234, 9.165, 21.988], [8.741, 8.368, 14.608], [3.457, 2.158, 23.385], [8.714, 2.164, 23.366], [10.006, 7.414, 23.733], [7.566, 0.416, 23.801], [9.962, 5.663, 21.778], [3.456, 5.659, 23.383], [4.709, 9.164, 21.802], [0.738, 0.444, 20.124], [2.149, 0.352, 18.211], [2.309, 7.408, 23.802], [8.753, 0.146, 19.538], [2.309, 3.909, 23.801], [4.752, 7.41, 23.759], [0.877, 0.409, 22.266], [7.066, 7.044, 16.32], [9.481, 1.549, 15.982], [0.877, 3.908, 22.264], [3.431, 0.454, 19.864], [2.309, 0.408, 23.806], [6.744, 3.94, 18.224], [8.714, 5.662, 23.366], [1.232, 3.67, 17.426], [2.533, 6.635, 13.512], [10.008, 3.91, 23.734], [0.568, 7.345, 20.195], [10.005, 0.413, 23.734], [4.752, 3.912, 23.76], [5.571, 5.728, 18.108], [4.71, 2.165, 21.802], [5.938, 0.338, 20.218], [2.623, 2.347, 18.297], [4.63, 9.216, 19.595], [5.966, 7.437, 20.146], [1.992, 2.157, 21.988], [7.044, 7.254, 18.389], [0.876, 7.41, 22.264], [8.713, 9.163, 23.366], [7.058, 0.684, 18.593], [7.236, 5.664, 21.987], [0.287, 5.571, 17.706], [8.137, 2.558, 18.814], [7.567, 7.413, 23.8], [6.122, 3.914, 22.284], [9.962, 9.163, 21.778], [5.062, 7.104, 12.213], [7.869, 0.677, 16.752], [10.343, 3.467, 15.976], [2.473, 7.648, 16.942], [0.196, 1.696, 17.794], [4.342, 0.295, 12.249], [2.29, 0.158, 16.213], [6.636, 9.694, 15.114], [4.684, 6.543, 15.198], [0.55, 7.781, 15.501], [5.234, 4.095, 16.032], [6.215, 5.567, 15.632], [2.639, 2.732, 15.711], [9.444, 5.879, 15.436], [3.127, 1.105, 15.04], [5.589, 2.177, 18.237], [4.149, 7.368, 13.693], [6.35, 9.211, 18.181], [4.266, 9.004, 14.125], [4.873, 0.968, 14.86], [3.213, 4.22, 19.764], [8.949, 7.727, 18.773], [7.587, 4.556, 16.443], [3.601, 4.165, 15.452], [6.686, 10.007, 12.604]]}, "run_times": ["melt and quench of 2 cells with the learned potential PET-MAD, 64 runs (166 atoms): 2,563 to 6,130 s each on 4 vCPUs (AMD EPYC, Intel Xeon).", "r²SCAN relaxation, 128 runs (166 atoms): 280 to 3,673 s each on 16 vCPUs (AMD EPYC, Intel Xeon).", "HSE06 single point, 4 runs (166 atoms): 729 to 1,142 s each on 16 vCPUs (AMD EPYC)."]}